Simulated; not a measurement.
{"formula": "GaSbO4", "space_group": "Cmmm", "property": "Seebeck coefficient against doping and temperature", "of": {"carriers": "holes"}, "method": {"name": "Boltzmann equation at a constant relaxation time, on r²SCAN's bands with spin–orbit coupling", "program": "The DFT code and BoltzTraP2 26.3.1", "known_error": "In our only tests with gaps over 1 eV in r²SCAN, on three oxides and TiCoSb, whose gaps reach 2.2 eV, it fell short of all 14 measured coefficients, typically by a third."}, "notes": ["BoltzTraP2 interpolated the bands from 165 k-points that symmetry leaves distinct, and misses further points near the edges by about 1 meV.", "Each mass is that of one parabolic band with as many holes and the same conductivity or Seebeck coefficient.", "The values without an axis are for grains of all orientations side by side.", "While one sign of carrier conducts, the coefficient depends on how the relaxation time changes with energy, and not on its length. The second set of values has scattering in proportion to the density of states, which in doped crystals missed measurements by more, nearly always falling short, and sometimes had the wrong sign.", "Doping only moves the Fermi level in the static crystal's bands, which is crude at 10²¹ per cm³. Phonon drag and polarons are left out, and whether the crystal can be so doped or so heated isn't calculated.", "The remaining notes are on the crystal's structure and ground state.", "The gap in r²SCAN is typically 20 to 30% too narrow, by our tests."], "caution": "Some of these results are doubtful; see the notes after them.", "structure": {"cell": {"a": 6.38, "b": 6.614, "c": 3.063}, "sites": [["Ga", "2a", 0, 0, 0], ["Sb", "2c", 0.5, 0, 0.5], ["O", "4h", 0.1935, 0, 0.5], ["O", "4i", 0, 0.3052, 0]], "relaxed_in": "r²SCAN", "starting_structure": "a calculated one from the Materials Project"}, "values": {"net_doping_per_cm3": [1e+18, 1e+19, 1e+20, 1e+21], "seebeck_coefficient_microvolt_per_K": {"300 K": [540, 343, 161, 50], "600 K": [637, 439, 248, 97], "900 K": [699, 501, 306, 139]}, "seebeck_coefficient_with_scattering_by_density_of_states_microvolt_per_K": {"300 K": [483, 288, 114, 18], "600 K": [575, 377, 187, 42], "900 K": [628, 430, 236, 69]}, "seebeck_coefficient_by_axis_microvolt_per_K": {"a": {"300 K": [541, 344, 162, 50], "600 K": [638, 440, 248, 95], "900 K": [697, 499, 304, 133]}, "b": {"300 K": [538, 342, 159, 45], "600 K": [632, 434, 242, 89], "900 K": [690, 492, 297, 129]}, "c": {"300 K": [540, 343, 162, 54], "600 K": [642, 444, 253, 108], "900 K": [711, 513, 319, 157]}}, "conductivity_over_relaxation_time_1e18_per_ohm_m_s": {"300 K": [0.019, 0.19, 1.8, 15], "600 K": [0.017, 0.17, 1.7, 14], "900 K": [0.015, 0.15, 1.5, 13]}, "conductivity_over_relaxation_time_by_axis_1e18_per_ohm_m_s": {"a": {"300 K": [0.026, 0.26, 2.5, 21], "600 K": [0.024, 0.23, 2.3, 19], "900 K": [0.021, 0.21, 2.1, 18]}, "b": {"300 K": [0.016, 0.16, 1.6, 12], "600 K": [0.014, 0.14, 1.4, 11], "900 K": [0.012, 0.12, 1.2, 10]}, "c": {"300 K": [0.015, 0.15, 1.4, 12], "600 K": [0.014, 0.14, 1.3, 12], "900 K": [0.013, 0.13, 1.3, 12]}}, "fermi_level_below_the_valence_band_top_eV": {"300 K": [-0.1, -0.04, 0.04, 0.21], "600 K": [-0.25, -0.13, 0.0, 0.2], "900 K": [-0.44, -0.26, -0.07, 0.17]}, "conductivity_mass_in_electron_masses": {"300 K": [1.5, 1.5, 1.5, 1.9], "600 K": [1.6, 1.6, 1.7, 2.0], "900 K": [1.8, 1.8, 1.9, 2.2]}, "seebeck_mass_in_electron_masses": {"300 K": [1.4, 1.4, 1.5, 1.7], "600 K": [1.5, 1.5, 1.5, 1.7], "900 K": [1.6, 1.6, 1.7, 1.8]}, "highest_power_factor_over_relaxation_time_1e10_W_per_m_K2_s": {"300 K": 4.9, "600 K": 14, "900 K": 25}, "doping_at_that_power_factor_per_cm3": {"300 K": 2e+20, "600 K": 5e+20, "900 K": 1e+21}, "seebeck_coefficient_at_that_power_factor_microvolt_per_K": {"300 K": 131, "600 K": 131, "900 K": 139}, "gap_of_these_bands_eV": 1.94}, "ground_state": {"method": "r²SCAN", "program": "dft", "energy_above_hull_meV_per_atom": 0, "magnetic_order": "none"}, "notes_on_the_results": {"notes": ["The bands have a gap of 1.94 eV, against a gap of 1.93 eV without spin–orbit coupling.", "Within 0.3 eV of their top, the valence bands have maxima at Γ (one valley).", "The highest power factor is sought among the dopings of 10¹⁷ to 10²¹ per cm³ that give the coefficient the carriers' own sign, and leave the Fermi level within 0.5 eV of the gap. At 900 K it is still rising at one of those limits."]}, "run_times": {"this_property": ["r²SCAN+SOC single point with band energies (6 atoms, 128 k-points, bands at 105 k-points): 9 s on 16 vCPUs (AMD EPYC).", "r²SCAN+SOC single point with band energies, 2 runs (6 atoms, 128 k-points): 12 s (bands at 55 k-points) and 14 s (bands at 29 k-points) on 4 vCPUs (Intel Xeon).", "BoltzTraP2, band interpolation and Boltzmann transport (6 atoms, 5 bands, 165 irreducible k-points): 6 s on 4 vCPUs (AMD EPYC).", "BoltzTraP2, band interpolation and search for valleys (6 atoms, 5 bands, 165 irreducible k-points): 3 s on 4 vCPUs (AMD EPYC).", "Together these used 4.7 vCPU-minutes."]}}